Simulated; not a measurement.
{"formula": "EuLuS2", "space_group": "R-3m", "property": "magnetic ground state among collinear orders", "method": {"name": "r²SCAN", "program": "dft", "known_error": "On compounds whose moments are Eu's in our tests, it told rightly whether a magnet has a net moment or is an antiferromagnet in 40 of 65, gave a net moment to 25 of the 51 antiferromagnets, and gave moments to all 6 that have no magnetic order. Its competing phases and elements may have used any of our builds. Put on one zero, their energies agreed within 0.13 meV per atom in nine of ten, but about one magnetic run in fifty ended in another state."}, "notes": ["The moments are spins alone, and a site's is that within a sphere whose radius is about 0.4 of its atom's shortest bond.", "r²SCAN puts Eu's filled 4f levels too high, which narrows the gap of a compound of divalent Eu or closes it, and its volume can be 5% too small.", "r²SCAN can choose the wrong magnetic order in a metal."], "caution": "Some of these results are doubtful; see the notes after them.", "values": {"magnetic_order": "antiferromagnetic", "kind_of_order_is_decided_in_this_method": true, "net_moment_μB_per_formula_unit": 0.0, "site_moments_μB": {"Eu": [6.79, -6.79]}, "list_of_orders": [{"order": "the ground state's order (spins opposed in none of the Eu–Eu pairs at 3.92 Å, none at 6.79 Å and all at 6.94 Å)", "energy_meV_per_magnetic_atom": -4.8}, {"order": "parallel spins", "energy_meV_per_magnetic_atom": 0}, {"order": "spins opposed in 2/3 of the Eu–Eu pairs at 3.92 Å, 1/3 at 6.79 Å and 1/3 at 6.94 Å", "energy_meV_per_magnetic_atom": 7.3}, {"order": "spins opposed in 2/3 of the Eu–Eu pairs at 3.92 Å, 2/3 at 6.79 Å and 1/3 at 6.94 Å", "energy_meV_per_magnetic_atom": 9.5}]}, "structure": {"cell": {"a": 3.926, "c": 19.624}, "sites": [["Eu", "3a", 0, 0, 0], ["Lu", "3b", 0, 0, 0.5], ["S", "6c", 0, 0, 0.2423]], "relaxed_in": "r²SCAN", "starting_structure": "a calculated one from the Alexandria database"}, "ground_state": {"method": "r²SCAN", "program": "dft", "energy_above_hull_meV_per_atom": 0}, "notes_on_the_results": {"notes": ["By their coarse meshes of k-points, the list's energies can be several meV off.", "Spins are parallel out to 6.80 Å, and opposed in all of the Eu–Eu pairs at 6.92 Å and in none at 7.85 Å. The spins form alternating (001) layers, 6.5 Å apart.", "This is the lowest state found from six collinear starts. The list's distances and energies, per Eu, are from rougher runs with fewer k-points, on the structure relaxed from parallel spins. With the two compared states relaxed and with the full k-points, this state lies 6.1 meV per Eu below parallel spins. The list leaves out further states, from +10.6 up."]}}